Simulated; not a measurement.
{"formula": "NdNbO4", "space_group": "C2/c", "property": "shifts of the vibrations at Γ with pressure", "method": {"name": "harmonic modes at Γ, from force constants by perturbation theory in r²SCAN, in cells with 2% less and more volume, with the shape and atoms relaxed", "program": "Our DFT code, with our own scripts for the modes and their slopes", "known_error": "In our tests on 14 insulators without moments, half of 62 measured slopes, all under 10 cm⁻¹ per GPa, were met within 0.4, and nine in ten within 1.1."}, "notes": ["A Grüneisen parameter is −d ln ν/d ln V, and a slope is that times the frequency over the bulk modulus, both at zero pressure and 0 K.", "In our tests, two codes' Grüneisen parameters differed by up to 0.15 for lines above 170 cm⁻¹, and mostly by up to 0.4 for those from 90 to 150, and none under 90 was compared. For a line near 90 cm⁻¹ that pressure softens fast, they were −5.9 and −4.4.", "Polar modes are taken at their transverse frequencies.", "Our tests of these vibrations against measurement had no crystal with a partly filled 4f shell in the core.", "The remaining notes are on the crystal's structure and ground state.", "Nd is calculated as trivalent, with its 4f electrons held in the core, so their moment and levels are left out. Its PAW file is pslibrary's, regenerated with an added f projector that was set by agreement with VASP.", "The gap in r²SCAN is usually too narrow, but the 4f levels that are left out, above all Pr's and Tb's, can really lie inside a wide gap, and make the real one narrower still."], "structure": {"cell": {"a": 7.303, "b": 11.363, "c": 5.197, "beta": 131.76}, "sites": [["Nd", "4e", 0, 0.1284, 0.25], ["Nb", "4e", 0, 0.608, 0.25], ["O", "8f", 0.1527, 0.2928, 0.6598], ["O", "8f", 0.2421, 0.4665, 0.1852]], "relaxed_in": "r²SCAN", "starting_structure": "a measured one from the Crystallography Open Database"}, "values": {"highest_mode_slope_cm-1_per_GPa": 2.4, "highest_mode_gruneisen_parameter": 0.35, "least_gruneisen_parameter_of_modes_from_50_cm-1": null, "modes": [{"frequency_cm-1": 108, "symmetry": "Bu", "allowed_in": "infrared", "gruneisen_parameter": null, "slope_cm-1_per_GPa": null, "kinetic_energy_and_motion": "O 86%; bends NbO₄ groups"}, {"frequency_cm-1": 110, "symmetry": "Ag", "allowed_in": "Raman", "gruneisen_parameter": null, "slope_cm-1_per_GPa": null, "kinetic_energy_and_motion": "Nb 55%, O 23%, Nd 22%"}, {"frequency_cm-1": 118, "symmetry": "Bg", "allowed_in": "Raman", "gruneisen_parameter": null, "slope_cm-1_per_GPa": null, "kinetic_energy_and_motion": "Nd 58%, Nb 33%"}, {"frequency_cm-1": 128, "symmetry": "Bg", "allowed_in": "Raman", "gruneisen_parameter": 1.6, "slope_cm-1_per_GPa": 1.8, "kinetic_energy_and_motion": "Nd 90%"}, {"frequency_cm-1": 163, "symmetry": "Au", "allowed_in": "infrared", "gruneisen_parameter": 2.2, "slope_cm-1_per_GPa": 3.1, "kinetic_energy_and_motion": "Nb 46%, Nd 44%"}, {"frequency_cm-1": 167, "symmetry": "Bu", "allowed_in": "infrared", "gruneisen_parameter": 0.8, "slope_cm-1_per_GPa": 1.2, "kinetic_energy_and_motion": "O 84%, Nd 16%"}, {"frequency_cm-1": 172, "symmetry": "Bg", "allowed_in": "Raman", "gruneisen_parameter": 3.9, "slope_cm-1_per_GPa": 5.8, "kinetic_energy_and_motion": "Nd 42%, Nb 36%, O 21%"}, {"frequency_cm-1": 180, "symmetry": "Ag", "allowed_in": "Raman", "gruneisen_parameter": 2.72, "slope_cm-1_per_GPa": 4.2, "kinetic_energy_and_motion": "Nd 75%, O 16%"}, {"frequency_cm-1": 187, "symmetry": "Bu", "allowed_in": "infrared", "gruneisen_parameter": 1.8, "slope_cm-1_per_GPa": 2.9, "kinetic_energy_and_motion": "Nd 45%, Nb 40%"}, {"frequency_cm-1": 204, "symmetry": "Bg", "allowed_in": "Raman", "gruneisen_parameter": 2.45, "slope_cm-1_per_GPa": 4.3, "kinetic_energy_and_motion": "Nb 58%, O 39%; shifts NbO₄ groups"}, {"frequency_cm-1": 208, "symmetry": "Bu", "allowed_in": "infrared", "gruneisen_parameter": 2.19, "slope_cm-1_per_GPa": 3.9, "kinetic_energy_and_motion": "Nd 37%, Nb 34%, O 30%"}, {"frequency_cm-1": 228, "symmetry": "Au", "allowed_in": "infrared", "gruneisen_parameter": 2.49, "slope_cm-1_per_GPa": 4.9, "kinetic_energy_and_motion": "O 90%; bends NbO₄ groups"}, {"frequency_cm-1": 233, "symmetry": "Ag", "allowed_in": "Raman", "gruneisen_parameter": 1.07, "slope_cm-1_per_GPa": 2.2, "kinetic_energy_and_motion": "O 95%; turns NbO₄ groups"}, {"frequency_cm-1": 268, "symmetry": "Au", "allowed_in": "infrared", "gruneisen_parameter": 0.16, "slope_cm-1_per_GPa": 0.4, "kinetic_energy_and_motion": "O 99%; turns NbO₄ groups"}, {"frequency_cm-1": 303, "symmetry": "Bg", "allowed_in": "Raman", "gruneisen_parameter": 1.3, "slope_cm-1_per_GPa": 3.4, "kinetic_energy_and_motion": "O 87%; turns NbO₄ groups"}, {"frequency_cm-1": 326, "symmetry": "Ag", "allowed_in": "Raman", "gruneisen_parameter": 1.43, "slope_cm-1_per_GPa": 4.0, "kinetic_energy_and_motion": "O 100%; bends NbO₄ groups"}, {"frequency_cm-1": 333, "symmetry": "Bu", "allowed_in": "infrared", "gruneisen_parameter": 1.63, "slope_cm-1_per_GPa": 4.7, "kinetic_energy_and_motion": "O 95%; turns NbO₄ groups"}, {"frequency_cm-1": 336, "symmetry": "Ag", "allowed_in": "Raman", "gruneisen_parameter": 0.55, "slope_cm-1_per_GPa": 1.6, "kinetic_energy_and_motion": "O 88%; bends NbO₄ groups"}, {"frequency_cm-1": 351, "symmetry": "Bg", "allowed_in": "Raman", "gruneisen_parameter": 1.97, "slope_cm-1_per_GPa": 6.0, "kinetic_energy_and_motion": "O 76%, Nb 22%; turns NbO₄ groups"}, {"frequency_cm-1": 362, "symmetry": "Bu", "allowed_in": "infrared", "gruneisen_parameter": 2.12, "slope_cm-1_per_GPa": 6.6, "kinetic_energy_and_motion": "O 92%; stretches Nd–O"}, {"frequency_cm-1": 405, "symmetry": "Bg", "allowed_in": "Raman", "gruneisen_parameter": 1.32, "slope_cm-1_per_GPa": 4.6, "kinetic_energy_and_motion": "O 96%; bends NbO₄ groups"}, {"frequency_cm-1": 416, "symmetry": "Bg", "allowed_in": "Raman", "gruneisen_parameter": 1.24, "slope_cm-1_per_GPa": 4.5, "kinetic_energy_and_motion": "O 99%; stretches Nd–O"}, {"frequency_cm-1": 435, "symmetry": "Ag", "allowed_in": "Raman", "gruneisen_parameter": 1.96, "slope_cm-1_per_GPa": 7.4, "kinetic_energy_and_motion": "O 99%; bends NbO₄ groups"}, {"frequency_cm-1": 436, "symmetry": "Au", "allowed_in": "infrared", "gruneisen_parameter": 0.73, "slope_cm-1_per_GPa": 2.8, "kinetic_energy_and_motion": "O 93%; bends NbO₄ groups"}, {"frequency_cm-1": 512, "symmetry": "Au", "allowed_in": "infrared", "gruneisen_parameter": 1.39, "slope_cm-1_per_GPa": 6.2, "kinetic_energy_and_motion": "O 99%; bends NbO₄ groups"}, {"frequency_cm-1": 603, "symmetry": "Bu", "allowed_in": "infrared", "gruneisen_parameter": -0.69, "slope_cm-1_per_GPa": -3.6, "kinetic_energy_and_motion": "O 75%, Nb 25%; stretches Nb–O antisymmetrically"}, {"frequency_cm-1": 635, "symmetry": "Au", "allowed_in": "infrared", "gruneisen_parameter": 0.14, "slope_cm-1_per_GPa": 0.7, "kinetic_energy_and_motion": "O 88%; stretches Nb–O antisymmetrically"}, {"frequency_cm-1": 648, "symmetry": "Bg", "allowed_in": "Raman", "gruneisen_parameter": 0.06, "slope_cm-1_per_GPa": 0.3, "kinetic_energy_and_motion": "O 86%; stretches Nb–O antisymmetrically"}, {"frequency_cm-1": 661, "symmetry": "Bu", "allowed_in": "infrared", "gruneisen_parameter": 0.3, "slope_cm-1_per_GPa": 1.7, "kinetic_energy_and_motion": "O 81%, Nb 19%; stretches Nb–O antisymmetrically"}, {"frequency_cm-1": 680, "symmetry": "Ag", "allowed_in": "Raman", "gruneisen_parameter": -0.39, "slope_cm-1_per_GPa": -2.3, "kinetic_energy_and_motion": "O 84%, Nb 16%; stretches Nb–O antisymmetrically"}, {"frequency_cm-1": 687, "symmetry": "Bg", "allowed_in": "Raman", "gruneisen_parameter": 0.45, "slope_cm-1_per_GPa": 2.6, "kinetic_energy_and_motion": "O 83%, Nb 17%; stretches Nb–O antisymmetrically"}, {"frequency_cm-1": 794, "symmetry": "Au", "allowed_in": "infrared", "gruneisen_parameter": 0.16, "slope_cm-1_per_GPa": 1.1, "kinetic_energy_and_motion": "O 99%; stretches Nb–O symmetrically"}, {"frequency_cm-1": 810, "symmetry": "Ag", "allowed_in": "Raman", "gruneisen_parameter": 0.35, "slope_cm-1_per_GPa": 2.4, "kinetic_energy_and_motion": "O 96%; stretches Nb–O"}], "bulk_modulus_GPa": 116, "percent_change_of_axes_for_1_percent_of_volume": {"a": 0.59, "b": 0.46, "c": 0.47}}, "ground_state": {"method": "r²SCAN", "program": "our DFT code", "energy_above_hull_meV_per_atom": 0, "magnetic_order_without_4f_moments": "none"}, "notes_on_the_results": {"notes": ["The lines at 108, 110 and 118 cm⁻¹ move too unevenly on the two sides to have a single slope. Squeezing and stretching give Grüneisen parameters of 9.18 and 0.07 at 108 cm⁻¹; 4.98 and 2.66 at 110 cm⁻¹; 2.55 and 0.79 at 118 cm⁻¹. Any other figure for such a line is the mean of the two sides', and counts as no value.", "The cell's angles change too, so the axes' changes needn't add up to the volume's. Here their sum is far from it, so a soft shear may set the bulk modulus and the slopes, which are then less sure.", "A separate calculation of its harmonic spectrum, by frozen waves, found no imaginary mode at its own wavevectors."]}, "run_times": {"this_property": ["Our DFT code, r²SCAN relaxation in a fixed cell, 9 runs (12 atoms, 245 k-points): from 15 s (5 steps) to 29 s (6 steps) on 16 vCPUs (AMD EPYC), summing to 3.0 min.", "Our DFT code, r²SCAN DFPT Γ-point phonons with their ground state, 3 runs (12 atoms, 60 k-points): 2.9 to 3.9 min each on 16 vCPUs (Intel Xeon), summing to 11 min.", "Together these used 3.6 vCPU-hours."]}}